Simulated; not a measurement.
{"material": "amorphous SiO₂/largely crystalline HfO₂ with an oxide layer of 75% Ba and 25% Pb", "family": "dipole layers between amorphous silica and largely crystalline hafnia", "design": {"dopant": "Pb", "codopant": "Ba", "share": 75}, "added_cations_1e14_per_cm2": {"Ba": 5.44, "Pb": 1.81}, "method": "Learned potentials made this structure. NEP89 quenched the two films, and PET-MAD relaxed them, and then, with every mass set to 25 u, melted the middle of the stack at 5000 K, held it at 3200 K for 4.5 ps, cooled it to 1400 K in 9 ps and then to 100 K, and relaxed it. r²SCAN at 500 eV (PAW, Γ point, dipole correction) then relaxed it for up to 12 steps, towards 0.12 eV/Å. Atoms tagged 0 stayed where the potentials put them, and those tagged 2 moved as one body. The undoped stacks' and crystalline oxides' values were calculated beforehand in the DFT code, with the same PAW files. A threshold shift is the vacuum step of a blank, which is the same stack with a layer of HfO₂, less this stack's.", "check_against_measurements": "This method missed its check: for six elements, differences between mean shifts were 0.32 V off, where 0.25 was allowed and predicting no change gives 0.44. That supports a large change's direction, and not its size. The other quantities are unchecked. No measured shift was compared for Ba. No measured shift was compared for Pb.", "limits": "There is no silicon channel, gate metal or fixed charge, and the layer was put at the interface by hand. The potentials have no explicit long-range electrostatics. PET-MAD's energies favour large dipoles more than r²SCAN's do, so it probably exaggerates differences between layers. The slab's free faces can set its gap. The melt's height is fixed by an assumed volume for each oxide, which the added thickness mostly repeats.", "note": "This is one small glass. Its step scatters from glass to glass by 0.6 to 1.2 V, depending on the layer, so only the mean of many is a prediction. A state's shares are as the DFT code divides it among the atoms, and another division would give other shares.", "zero_of_the_shifts": "The blank only adds HfO₂ to HfO₂, which should shift nothing, yet its vacuum step lies 0.26 ± 0.05 V from that of the stack with no layer, for an unknown cause. So the zero of these shifts is unsure by about that much, and those from the blank were mostly more negative than the measured ones.", "threshold_shift_of_all_cells_V": {"mean": -1.368, "standard_error": 0.085, "cells": 128, "mean_from_the_stack_with_no_layer": -1.103}, "r2SCAN": {"vacuum_step_hafnia_less_silica_eV": -1.82, "slab_gap_eV": 2.523, "highest_filled_state_shares": {"Si": 0.03, "O": 0.74, "Hf": 0.0, "Pb": 0.21, "Ba": 0.03}, "lowest_empty_state_shares": {"Si": 0.0, "O": 0.4, "Hf": 0.13, "Pb": 0.41, "Ba": 0.05}, "threshold_shift_V": -0.262, "largest_force_left_eV_per_angstrom": 0.1, "dopants": {"Ba": {"effective_coordination_number": 4.87, "oxygen_bond_angstrom": 2.655, "share_of_its_oxygens_on_Si": 0.54, "share_of_its_oxygens_on_Hf": 0.5}, "Pb": {"effective_coordination_number": 3.36, "oxygen_bond_angstrom": 2.306, "share_of_its_oxygens_on_Si": 0.43, "share_of_its_oxygens_on_Hf": 0.43}}, "Si_O_Si_bridges": 43, "oxygens_on_one_Si": 10, "O_O_bonds": 0}, "structure_from_the_learned_potentials": {"cell_angstrom": [10.5, 10.5, 30.0], "elements": "Si Si Si O O Si O Si O O O O O Si O Si O Si O O O Si O O Si O O O O O Si Si Si O Si Si O Si O O O O Si O Si O O O O O Si Si O O O Si Si O O O Si O O Si O O O O O O O O Hf O O O Hf O O O O O O O O O O O Hf Hf O O O O Hf O Hf Hf Hf Hf Hf O O O O Hf O Hf O Hf Hf O O O O Hf O O Hf O Hf Hf Hf O O Hf Hf O Hf Hf O O O O Hf O O O O O O O O O Pb Ba O Pb Ba Ba O O O Ba O O Ba O O Ba", "tags": "1000001001111010101000100000111111001100000110100011111111101111011010001222122122122221111112211121212112121222112111222112211122122121112212211111111111111111", "positions_angstrom": [[6.155, 6.764, 13.148], [4.351, 6.326, 9.008], [2.448, 8.462, 8.159], [2.838, 4.144, 6.319], [7.627, 9.33, 5.461], [5.653, 1.527, 7.908], [5.174, 0.721, 9.209], [7.677, 0.293, 6.155], [6.146, 0.677, 6.589], [5.707, 5.378, 12.335], [8.766, 5.431, 12.524], [1.394, 5.946, 10.046], [7.329, 7.775, 12.577], [7.079, 5.138, 6.261], [8.335, 10.164, 11.807], [1.261, 4.443, 6.569], [1.507, 3.267, 10.462], [0.442, 7.311, 6.509], [4.31, 9.448, 11.028], [1.574, 8.473, 6.775], [0.241, 3.421, 5.767], [9.214, 2.897, 6.084], [9.718, 4.622, 10.234], [8.537, 1.519, 5.425], [8.112, 7.9, 6.091], [5.745, 7.101, 8.849], [7.882, 7.853, 7.712], [10.353, 6.924, 7.96], [3.099, 5.459, 13.072], [9.7, 1.841, 12.441], [0.462, 7.167, 9.503], [9.568, 0.607, 11.286], [9.024, 5.902, 11.033], [9.889, 7.276, 10.714], [7.291, 6.694, 8.701], [4.309, 4.074, 6.997], [4.831, 7.74, 13.024], [7.543, 9.376, 12.975], [3.362, 9.729, 8.507], [4.557, 2.524, 7.31], [8.149, 4.062, 5.7], [8.451, 0.153, 7.573], [8.473, 1.536, 8.442], [0.456, 10.422, 11.144], [3.893, 0.01, 9.869], [7.405, 5.312, 7.853], [1.41, 8.449, 9.408], [3.285, 7.091, 8.073], [7.002, 2.208, 8.511], [9.685, 7.836, 5.657], [4.607, 9.335, 12.649], [9.271, 2.769, 16.045], [7.699, 6.295, 10.189], [3.995, 6.11, 10.569], [10.452, 2.706, 14.838], [0.449, 1.774, 13.55], [2.597, 2.539, 11.403], [8.982, 1.345, 9.955], [1.838, 2.327, 12.84], [4.376, 4.826, 8.432], [4.081, 5.143, 11.883], [6.429, 6.33, 14.667], [3.926, 3.512, 11.532], [0.769, 4.48, 9.756], [0.984, 4.418, 8.188], [3.045, 1.172, 10.635], [3.406, 9.827, 13.554], [9.368, 2.627, 7.682], [0.679, 0.285, 14.06], [7.318, 6.586, 5.527], [1.026, 5.926, 5.931], [5.529, 4.662, 6.072], [1.303, 9.846, 20.466], [3.838, 6.366, 22.753], [6.325, 1.12, 24.512], [3.838, 9.866, 22.755], [6.798, 2.878, 20.536], [6.367, 6.366, 22.555], [1.12, 6.362, 22.576], [5.272, 4.42, 20.568], [6.324, 4.617, 24.509], [3.525, 1.112, 24.573], [5.288, 1.262, 20.652], [8.765, 8.114, 24.575], [1.079, 4.613, 24.532], [6.325, 8.123, 24.505], [9.094, 2.859, 22.761], [4.64, 1.424, 17.306], [6.698, 9.879, 20.399], [3.939, 8.119, 19.423], [5.252, 8.096, 20.959], [10.485, 4.635, 20.89], [7.808, 2.762, 15.299], [6.367, 9.873, 22.551], [2.376, 6.363, 24.156], [7.936, 10.066, 18.788], [1.266, 6.414, 20.457], [9.303, 4.584, 19.113], [10.212, 1.111, 23.055], [9.252, 1.157, 19.172], [7.618, 9.864, 24.14], [2.724, 9.742, 18.788], [1.121, 9.864, 22.575], [7.724, 8.094, 20.436], [3.004, 2.856, 18.903], [2.376, 2.862, 24.155], [7.844, 1.125, 20.753], [10.209, 4.611, 23.058], [10.462, 9.888, 18.949], [7.617, 6.364, 24.142], [2.376, 9.863, 24.156], [9.094, 9.862, 22.759], [10.475, 8.114, 20.876], [0.075, 2.856, 19.022], [6.369, 2.862, 22.553], [1.451, 2.852, 20.467], [2.692, 6.538, 18.845], [7.924, 6.159, 18.71], [7.617, 2.86, 24.142], [3.525, 8.113, 24.572], [4.956, 4.616, 23.036], [3.833, 4.856, 19.096], [6.685, 6.332, 20.368], [1.122, 2.857, 22.573], [3.84, 2.864, 22.757], [9.188, 8.076, 18.916], [3.963, 0.89, 19.116], [5.225, 6.475, 18.93], [4.955, 8.117, 23.034], [4.957, 1.116, 23.035], [2.51, 8.141, 20.818], [1.081, 8.115, 24.533], [8.763, 4.61, 24.573], [2.493, 1.054, 20.609], [10.21, 8.114, 23.058], [7.874, 2.882, 18.837], [10.494, 1.1, 20.905], [9.378, 1.409, 16.997], [1.081, 1.115, 24.533], [8.767, 1.11, 24.574], [9.111, 8.278, 17.023], [9.095, 6.363, 22.763], [3.524, 4.615, 24.571], [5.261, 9.707, 18.954], [3.087, 2.746, 16.498], [0.701, 9.809, 16.37], [7.85, 4.628, 20.721], [1.384, 9.014, 12.737], [9.289, 6.895, 14.848], [7.022, 0.078, 16.36], [6.034, 10.076, 13.006], [10.442, 6.351, 18.923], [8.212, 9.437, 14.412], [6.694, 4.842, 16.678], [9.371, 4.174, 16.917], [2.465, 4.677, 20.611], [7.478, 3.245, 12.69], [1.076, 7.845, 14.9], [4.136, 4.571, 17.1], [3.251, 6.748, 15.074]]}, "structure_after_r2SCAN": {"cell_angstrom": [10.5, 10.5, 30.0], "elements": "Si Si Si O O Si O Si O O O O O Si O Si O Si O O O Si O O Si O O O O O Si Si Si O Si Si O Si O O O O Si O Si O O O O O Si Si O O O Si Si O O O Si O O Si O O O O O O O O Hf O O O Hf O O O O O O O O O O O Hf Hf O O O O Hf O Hf Hf Hf Hf Hf O O O O Hf O Hf O Hf Hf O O O O Hf O O Hf O Hf Hf Hf O O Hf Hf O Hf Hf O O O O Hf O O O O O O O O O Pb Ba O Pb Ba Ba O O O Ba O O Ba O O Ba", "tags": "1000001001111010101000100000111111001100000110100011111111101111011010001222122122122221111112211121212112121222112111222112211122122121112212211111111111111111", "positions_angstrom": [[6.192, 6.795, 13.049], [4.351, 6.326, 9.008], [2.448, 8.462, 8.159], [2.838, 4.144, 6.319], [7.627, 9.33, 5.461], [5.653, 1.527, 7.908], [5.218, 0.693, 9.2], [7.677, 0.293, 6.155], [6.146, 0.677, 6.589], [5.74, 5.377, 12.301], [8.731, 5.402, 12.487], [1.388, 5.946, 10.054], [7.319, 7.764, 12.35], [7.079, 5.138, 6.261], [8.366, 10.148, 11.604], [1.261, 4.443, 6.569], [1.556, 3.273, 10.414], [0.442, 7.311, 6.509], [4.354, 9.461, 11.012], [1.574, 8.473, 6.775], [0.241, 3.421, 5.767], [9.214, 2.897, 6.084], [9.73, 4.598, 10.244], [8.537, 1.519, 5.425], [8.112, 7.9, 6.091], [5.745, 7.101, 8.849], [7.882, 7.853, 7.712], [10.353, 6.924, 7.96], [3.15, 5.386, 13.071], [9.774, 1.825, 12.32], [0.461, 7.165, 9.497], [9.637, 0.588, 11.184], [9.03, 5.894, 11.015], [9.882, 7.272, 10.702], [7.291, 6.694, 8.701], [4.309, 4.074, 6.997], [4.854, 7.755, 12.962], [7.636, 9.324, 12.78], [3.362, 9.729, 8.507], [4.557, 2.524, 7.31], [8.149, 4.062, 5.7], [8.451, 0.153, 7.573], [8.473, 1.536, 8.442], [0.516, 10.413, 10.99], [3.924, 0.0, 9.846], [7.405, 5.312, 7.853], [1.417, 8.436, 9.405], [3.285, 7.091, 8.073], [7.002, 2.208, 8.511], [9.685, 7.836, 5.657], [4.676, 9.362, 12.626], [9.279, 2.775, 15.708], [7.705, 6.244, 10.166], [3.988, 6.128, 10.57], [10.566, 2.74, 14.649], [0.539, 1.787, 13.387], [2.675, 2.561, 11.319], [8.996, 1.423, 9.941], [1.943, 2.362, 12.759], [4.376, 4.826, 8.432], [4.122, 5.138, 11.861], [6.509, 6.479, 14.58], [4.011, 3.519, 11.442], [0.778, 4.48, 9.75], [0.984, 4.418, 8.188], [3.09, 1.185, 10.571], [3.513, 9.892, 13.552], [9.368, 2.627, 7.682], [0.78, 0.297, 13.861], [7.318, 6.586, 5.527], [1.026, 5.926, 5.931], [5.529, 4.662, 6.072], [1.311, 9.869, 20.05], [3.838, 6.381, 22.328], [6.326, 1.135, 24.087], [3.838, 9.88, 22.33], [6.784, 2.892, 20.119], [6.368, 6.381, 22.13], [1.121, 6.377, 22.151], [5.265, 4.435, 20.117], [6.325, 4.632, 24.084], [3.526, 1.127, 24.148], [5.283, 1.271, 20.223], [8.765, 8.129, 24.15], [1.08, 4.628, 24.107], [6.326, 8.137, 24.08], [9.095, 2.874, 22.336], [4.684, 1.493, 16.924], [6.674, 9.898, 19.98], [3.922, 8.127, 18.995], [5.226, 8.103, 20.534], [10.483, 4.656, 20.476], [7.867, 2.74, 14.885], [6.367, 9.888, 22.126], [2.377, 6.378, 23.731], [7.922, 10.081, 18.412], [1.258, 6.421, 20.025], [9.281, 4.604, 18.714], [10.213, 1.126, 22.631], [9.232, 1.172, 18.786], [7.618, 9.879, 23.715], [2.703, 9.76, 18.348], [1.122, 9.879, 22.15], [7.686, 8.1, 20.042], [2.976, 2.86, 18.492], [2.377, 2.877, 23.73], [7.835, 1.152, 20.365], [10.21, 4.626, 22.633], [10.438, 9.914, 18.589], [7.618, 6.379, 23.718], [2.377, 9.878, 23.731], [9.095, 9.877, 22.334], [10.469, 8.12, 20.462], [0.056, 2.876, 18.625], [6.37, 2.877, 22.128], [1.446, 2.862, 20.043], [2.662, 6.549, 18.396], [7.898, 6.164, 18.303], [7.618, 2.875, 23.717], [3.525, 8.128, 24.147], [4.956, 4.631, 22.611], [3.801, 4.862, 18.665], [6.657, 6.337, 19.934], [1.122, 2.872, 22.148], [3.841, 2.88, 22.332], [9.17, 8.09, 18.561], [3.958, 0.903, 18.687], [5.191, 6.486, 18.494], [4.956, 8.132, 22.609], [4.958, 1.13, 22.611], [2.502, 8.149, 20.389], [1.081, 8.13, 24.108], [8.764, 4.625, 24.148], [2.502, 1.06, 20.196], [10.211, 8.129, 22.633], [7.847, 2.897, 18.427], [10.504, 1.13, 20.5], [9.359, 1.419, 16.654], [1.082, 1.13, 24.108], [8.768, 1.125, 24.149], [9.13, 8.33, 16.693], [9.095, 6.378, 22.338], [3.524, 4.63, 24.146], [5.241, 9.713, 18.533], [3.067, 2.71, 16.043], [0.757, 9.809, 16.1], [7.838, 4.638, 20.324], [1.518, 9.008, 12.6], [9.413, 6.766, 14.708], [7.083, 0.007, 15.951], [6.14, 10.054, 12.957], [10.43, 6.356, 18.502], [8.417, 9.341, 14.152], [6.649, 4.684, 16.295], [9.34, 4.193, 16.558], [2.461, 4.7, 20.191], [7.497, 3.157, 12.209], [1.162, 7.842, 14.691], [4.065, 4.56, 16.677], [3.303, 6.762, 15.038]]}, "run_times": ["melt and quench of 2 cells with the learned potential PET-MAD, 64 runs (160 atoms): 2,989 to 5,808 s each on 4 vCPUs (AMD EPYC, Intel Xeon).", "r²SCAN relaxation, 128 runs (160 atoms): 133 to 1,210 s each on 16 vCPUs (AMD EPYC, Intel Xeon).", "HSE06 single point, 4 runs (160 atoms): 426 to 1,100 s each on 16 vCPUs (AMD EPYC, Intel Xeon)."]}